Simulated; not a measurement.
{"formula": "K2TiF6", "space_group": "P-3m1", "property": "effective masses", "method": {"name": "r²SCAN without spin–orbit coupling or phonons, as the bare bands' conductivity masses, averaged over each edge's carriers at 300 K", "program": "The DFT code and BoltzTraP2 26.3.1"}, "notes": ["A carrier's mass is the harmonic mean over directions.", "The distance to the next band is the least at one k-point, among the states within 0.1 eV of the edge.", "A density-of-states mass gives the effective density of states at 300 K, and can lie under the conductivity mass where a band isn't parabolic.", "Values are capped at 50 mₑ. A heavier mass is only rough, and the interpolation's noise can make it far too light.", "Coordinates of k are in the reciprocal axes of the conventional cell.", "The remaining notes are on the crystal's structure and ground state.", "The gap of a halide in r²SCAN is typically 25 to 35% too narrow, by our tests."], "caution": "Some of these results are doubtful; see the notes after them.", "values": {"electron_mass_mₑ": 32, "electron_masses_by_direction_mₑ": {"in the ab plane": 26, "along c": "over 50"}, "electron_density_of_states_mass_mₑ": 28, "effective_density_of_conduction_states_at_300_K_per_cm3": 3.7e+21, "conduction_bottom_at": "Γ", "distance_to_the_next_conduction_band_eV": 0.0, "hole_mass_mₑ": 11, "hole_masses_by_direction_mₑ": {"in the ab plane": 13, "along c": 9.2}, "hole_density_of_states_mass_mₑ": 28, "effective_density_of_valence_states_at_300_K_per_cm3": 3.6e+21, "valence_top_at": "near k = (0, 0.27, 0.32)", "distance_to_the_next_valence_band_eV": 0.0}, "structure": {"cell": {"a": 5.7, "c": 4.603}, "sites": [["K", "2d", "1/3", "2/3", 0.2998], ["Ti", "1a", 0, 0, 0], ["F", "6i", 0.1576, 0.8424, 0.7735]], "relaxed_in": "r²SCAN", "starting_structure": "a measured one from the Crystallography Open Database"}, "ground_state": {"method": "r²SCAN", "program": "dft", "energy_above_hull_meV_per_atom": 0, "magnetic_order": "none"}, "notes_on_the_results": {"notes": ["Electrons, whose edge lies at Γ: 26.4 mₑ in the ab plane and 57 along c, with a harmonic mean of 32.1. Their density-of-states mass, with all bands and valleys, is 28.0 mₑ. At the edge's own wavevector, the next band lies 0.06 eV higher. Among the states within 0.1 eV of the edge, that vertical distance falls to zero.", "The remaining notes are on the crystal's structure and ground state.", "Learned potentials relaxed some other structures of this formula and put them higher, and DFT didn't calculate them, so one may still be lower."], "on_the_method": {"known_error": "We have no test on bands as narrow as its electrons' and holes', whose masses depend strongly on the functional, and whose real carriers often hop as small polarons."}}, "run_times": {"this_property": ["r²SCAN single point with band energies, 2 runs (9 atoms, 80 k-points): 5 s (bands at 1 k-point) and 7 s (bands at 62 k-points) on 4 vCPUs (AMD EPYC).", "r²SCAN single point with band energies, 3 runs (9 atoms, 80 k-points): from 7 s (bands at 277 k-points) to 10 s (bands at 320 k-points) on 16 vCPUs (AMD EPYC), summing to 24 s.", "BoltzTraP2, band interpolation and Boltzmann transport (9 atoms, 10 bands, 303 irreducible k-points): 6 s on 4 vCPUs (AMD EPYC).", "Together these used 7.6 vCPU-minutes."]}}